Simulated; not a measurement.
{"formula": "Sc6Ru5Pt", "space_group": "Immm", "property": "optical response and colour of a metal", "method": {"name": "r²SCAN", "program": "dft", "known_error": "In our tests on 21 metals, its reflectance near 633 nm missed the measured one by 4 percentage points in the median, but by 19 to 28 in copper, TiN and AuAl₂, and in an earlier test by 38 in VN."}, "notes": ["The spectrum is that of independent particles, without local fields or spin–orbit coupling. The free electrons' damping isn't calculated, but taken as 0.1 eV. The transitions between bands are smeared by 0.1 eV, and their lifetimes, which would smooth peaks and dips, are left out.", "A reflectance is a flat surface's at normal incidence, and the colour is that of its mirror reflection in daylight. They and ε are means over polarisations. The film is free-standing and has that mean ε, and the sunlight is AM1.5G. The sphere is far smaller than the wavelength, and a value for a range is a mean over photon energy. The dip is the lowest clear local minimum from 390 to 750 nm, and its place is only rough.", "The lowest plasmon is taken as the first energy at which ε₁ rises through zero with an ε₂ under 2, or under 5 if that zero is sharp. The strongest peak of energy loss can lie far higher. Over 8 eV ε₁ often grazes zero, so the plasmon can be many eV wide, and another zero could have counted. Its energy hasn't been tested against measurement."], "structure": {"cell": {"a": 4.532, "b": 6.413, "c": 13.566}, "sites": [["Sc", "4g", 0, 0.2429, 0], ["Sc", "8l", 0, 0.2536, 0.3308], ["Ru", "2b", 0, 0.5, 0.5], ["Ru", "4i", 0, 0, 0.1669], ["Ru", "4j", 0.5, 0, 0.3351], ["Pt", "2c", 0.5, 0.5, 0]], "relaxed_in": "r²SCAN", "starting_structure": "a guess, made by putting other elements into a known structure and scaling its cell"}, "values": {"unscreened_plasma_energy_of_free_electrons_eV": 6.22, "least_unscreened_plasma_energy_over_polarisations_eV": 5.85, "polarisation_of_plasmon_and_onset": "along b", "lowest_plasmon_eV": 11.27, "interband_onset_eV": null, "reflectance_percent": {"450 nm": 38, "550 nm": 44, "633 nm": 43, "650 nm": 42}, "permittivity_at_633_nm": {"ε1": 2.9, "ε2": 13}, "dip_in_reflectance": {"wavelength_nm": 460, "reflectance_percent": 38}, "interband_ε2": {"0.5 eV": 40, "0.75 eV": 15, "1 eV": 9.7, "1.25 eV": 7.8, "1.5 eV": 6.8, "2 eV": 13, "3 eV": 12, "5 eV": 13}, "colour_CIELAB": {"L*": 72, "a*": -2, "b*": 5, "C*": 5}, "sunlight_absorbed_by_an_opaque_piece_percent": 41, "daylight_through_a_10_nm_film_percent": 33, "width_of_hyperbolic_range_eV": 0.0, "absorption_of_a_small_sphere_in_water_um2_per_um3": {"400 to 700 nm": 15, "700 to 1350 nm": 9.3}, "mean_interband_ε2_from_800_to_2500_nm": 13}, "ground_state": {"method": "r²SCAN", "program": "dft", "energy_above_hull_meV_per_atom": 0, "magnetic_order": "none"}, "notes_on_the_results": {"notes": ["The free electrons' plasma energy is 6.22 eV (5.8 along a, 6.7 along b and 6.1 along c). The plasmon is given for light polarised along b, where the crystal conducts best. That polarisation's ε₁ first rises through zero at 1.80 eV, but with an ε₂ of 9.1 that is too damped to count as a plasmon. The lowest zero that is sharp, or has little loss, is the plasmon at 11.27 eV.", "Up to 8 eV, the mean ε₂ of the transitions between bands has a local peak of 20 at 4.1 eV. For light polarised along b, the ε₂ of the transitions between bands is already over 1 at 0.3 eV, the lowest energy that is looked at, so no onset is given. A clear window, in which it stays under 1 just above the plasmon, is looked for only where the plasmon lies under 5 eV.", "At 633 nm, depending on the polarisation, it reflects 44% along a, 40% along b and 44% along c, a contrast of 5 points by the unrounded values.", "Between 0.5 and 5 eV, a small sphere of it in water absorbs with its most prominent peak at 1.56 eV, where its cross-section for each volume is 19 μm² per μm³ and ε is −2.2 + 8.3i for the polarisation that absorbs most. By 5 eV that cross-section has risen further, to 41. The sphere's plasmon needs ε₁ near −3.5 and a small ε₂.", "From 1.63 eV to 1.79 eV, ε₁ is negative for one polarisation and positive for another, and that is the widest of several such stretches. But to count as hyperbolic it has to be larger in size than ε₂ in both, and no such range is 0.05 eV wide. Within that stretch it comes nearest at 1.72 eV, where ε is 2.0 + 11i along a, −1.8 + 8.6i along b and 2.1 + 11i along c."]}, "run_times": {"this_property": ["r²SCAN single point with independent-particle optics (12 atoms, 320 k-points, 160-point k-mesh for the optics, 203 bands, k·p interpolation between the k-points): 17 min on 4 vCPUs (Intel Xeon)."]}}